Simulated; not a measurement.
{"formula": "FeH2Br5", "space_group": "P2_1/m", "property": "electric field gradients and quadrupole couplings", "method": {"name": "r²SCAN+U+rVV10 (U = 2.5 eV on Fe)", "program": "dft", "known_error": "In our tests on 74 crystals, none a known magnet or with a U, 83 quadrupole couplings lay typically 10% from the measured ones, but small ones can be far off, and in four salts with nearly degenerate d orbitals Fe's Mössbauer splittings were mostly 1.6 to 3 times too large."}, "notes": ["The gradients are for atoms at rest. Vzz is the tensor's principal value of largest size. A coupling is the size of eQVzz/h, for the isotope's tabulated quadrupole moment Q (Stone, IAEA, INDC(NDS)-0833, 2021). A site's number counts its element's sites in the structure's order.", "The gradients are those of the magnetic state, whose order, uneven filling of the orbitals or slight distortion can give a site a gradient or an asymmetry that the structure's symmetry forbids. Where it makes a site's atoms differ, the largest is given. An NQR line leaves out the hyperfine field of that order, which would split it.", "Our tests had no ²H.", "The remaining notes are on the crystal's structure and ground state.", "In our tests on five chlorides and bromides, the gap in r²SCAN with a U was up to 1.5 eV too narrow.", "r²SCAN+U+rVV10 can choose the wrong magnetic order, or give one to a crystal that really has none."], "caution": "The crystal's structure or ground state is in some doubt; see the notes after the results.", "structure": {"cell": {"a": 3.895, "b": 14.394, "c": 8.562, "beta": 103.79}, "sites": [["Fe", "2e", -0.1001, 0.25, 0.2816], ["H", "4f", 0.6014, 0.5904, 0.276], ["Br", "2e", 0.3068, 0.25, 0.1028], ["Br", "4f", 0.2809, 0.5757, 0.1562], ["Br", "4f", -0.0324, 0.1168, 0.4315]], "relaxed_in": "r²SCAN+U+rVV10 (U = 2.5 eV on Fe)", "starting_structure": "a calculated one from the Alexandria database"}, "values": {"sites": {"Fe": {"Vzz_1e21_V_per_m2": -6.89, "asymmetry": 0.66}, "H": {"Vzz_1e21_V_per_m2": 1.94, "asymmetry": 0.01, "isotope": "2H", "quadrupole_coupling_size_MHz": 0.134, "highest_NQR_line_MHz": 0.101}, "Br1": {"Vzz_1e21_V_per_m2": -24.9, "asymmetry": 0.66, "Vzz_axis": "along b", "isotope": "79Br", "quadrupole_coupling_size_MHz": 186, "highest_NQR_line_MHz": 99.4}, "Br2": {"Vzz_1e21_V_per_m2": 66.9, "asymmetry": 0.02, "Vzz_axis": "towards a neighbouring H", "isotope": "79Br", "quadrupole_coupling_size_MHz": 499, "highest_NQR_line_MHz": 250}, "Br3": {"Vzz_1e21_V_per_m2": 21.4, "asymmetry": 0.13, "Vzz_axis": "towards a neighbouring Fe", "isotope": "79Br", "quadrupole_coupling_size_MHz": 160, "highest_NQR_line_MHz": 80.1}}}, "ground_state": {"method": "r²SCAN+U+rVV10", "program": "dft", "energy_above_hull_meV_per_atom": 71, "magnetic_order": "antiferromagnetic"}, "notes_on_the_results": {"notes": ["By Löwdin's projections, Br1's p orbital along the axis of Vzz holds 1.92 electrons, and the two across it 1.75 each on average; Br2's p orbital along the axis of Vzz holds 1.31 electrons, and the two across it 1.98 each on average; Br3's p orbital along the axis of Vzz holds 1.68 electrons, and the two across it 1.87 each on average. These counts move charge from anions to cations, so they compare only between sites with like neighbours, and to about 0.03 electron. In our tests such counts followed large changes of a gradient, but not always those of about 10%.", "The remaining notes are on the crystal's structure and ground state.", "The crystal's relaxation moved far from the starting structure."]}, "run_times": {"this_property": ["r²SCAN+U+rVV10 single point with electric field gradients (32 atoms, 48 k-points, spin-polarised): 57 s on 16 vCPUs (Intel Xeon).", "r²SCAN+U+rVV10 single point (32 atoms, 48 k-points, spin-polarised): 1.8 min on 16 vCPUs (Intel Xeon).", "Together these used 44 vCPU-minutes."]}}